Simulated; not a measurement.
{"formula": "ZrRhSn", "space_group": "P-62c", "property": "dilute substitutional solute", "of": {"solute": "Si"}, "method": {"name": "r²SCAN supercell, relaxed in a fixed cell and corrected for its strain", "program": "dft", "known_error": "In pure non-magnetic metals, plain r²SCAN missed 22 measured heats of solution by 0.13 eV on average and up to 0.5, 32 changes of volume by 0.6 Å³ and up to 3.8, with transition metals' the worst, and 18 bindings with a vacancy by 0.07 eV and up to 0.2, and all three heats at saturation were 0.3 to 0.7 eV too high; no compound was checked."}, "notes": ["One atom of Si took the place of one of Sn or Rh or Zr in a supercell of 54 atoms that repeats every 10.4 Å, and the atoms were relaxed in the fixed cell. Each of four unlike sites was calculated.", "An element's sites are numbered in the order in which the structure lists them.", "The values leave out spin–orbit coupling."], "structure": {"cell": {"a": 7.352, "c": 7.299}, "sites": [["Zr", "6h", 0.0162, 0.4056, 0.25], ["Rh", "2b", 0, 0, 0.25], ["Rh", "4f", "1/3", "2/3", 0.5355], ["Sn", "6g", 0.7306, 0, 0]], "relaxed_in": "r²SCAN", "starting_structure": "a calculated one from the Materials Project"}, "values": {"replaces": "Sn", "heat_of_solution_from_its_element_eV": -1.12, "chemical_potential_of_the_replaced_atom_for_that_heat_from_its_element_eV": -0.77, "heat_of_solution_at_saturation_eV": 0.62, "change_of_volume_Å3_per_solute_atom": -7.7}, "ground_state": {"method": "r²SCAN", "program": "dft", "energy_above_hull_meV_per_atom": 0, "magnetic_order": "none"}, "notes_on_the_results": {"notes": ["Its heat of solution on Sn is −1.12 eV, counted from Si (space group Fd-3m), so dissolving it gives off heat. That is for the growth of the host that favours the solute most, with a chemical potential, counted from the element at 0 K, of −0.77 eV for Sn, in equilibrium with solid ZrRh from the Materials Project. The heat would be 0.73 eV on Rh2, 1.12 eV on Zr and 1.73 eV on Rh1, in the growth that favours each. So those differences needn't be site preferences. The Si prefers the site of Sn to that of Rh2 by 1.98 eV where the host is grown poorest in Sn, the site of Sn to that of Rh2 by 1.19 eV where it is poorest in Rh, and the site of Sn to that of Rh2 by 1.45 eV where it is poorest in Zr. At saturation the heat on Sn is 0.62 eV, with chemical potentials, counted from the elements at 0 K, of −0.96 eV for Si and 0.00 eV for Sn, in equilibrium with solid ZrRhSi (structure by analogy). That heat depends on how stable solid ZrRhSi really is, for which only a predicted structure was used. The higher the heat at saturation, the less dissolves.", "With the Si on Sn, relaxing moves the nearest atoms: 4 Rh by 0.11 to 0.29 Å inwards; 6 Zr by 0.06 Å inwards on average. The Si ends 0.12 Å off the site, and as nearest neighbours has 4 Rh at 2.50 to 2.55 Å and 6 Zr at 2.91 to 3.20 Å. By the cell's stress and the host's bulk modulus, each atom of Si would shrink the crystal by 7.7 Å³, or 41% of a mean atom's volume. For the fixed cell's strain, 0.02 eV has been taken off its energy there. This state has no moments, and no run started with one on the solute.", "On Rh2 the Si would change the volume by +0.7 Å³, and has 3 Sn at 2.77 Å, 6 Zr at 2.89 to 2.93 Å and 1 Rh at 3.30 Å. On Zr it would change the volume by +1.6 Å³, ends 0.97 Å off the site, and has 3 Rh at 2.32 to 2.40 Å and 2 Sn at 2.76 Å. On Rh1 it would change the volume by +4.4 Å³, and has 6 Sn at 2.79 Å and 3 Zr at 2.83 Å.", "No site between the atoms was calculated. Each cell was relaxed again after the Si had been pushed 0.3 Å off its place, so that no symmetry could hold it. That gained no more than 0.02 eV. A lower form may still have been missed. Zero-point motion and the entropy of vibrations are left out."]}, "run_times": {"this_property": ["Choice of a supercell: 2 s on 16 vCPUs (AMD EPYC).", "r²SCAN single point, 11 runs: from 67 s (54 atoms, 3×3×3 k-mesh, spin-polarised) to 5.1 min (54 atoms, 175 k-points) on 16 vCPUs (AMD EPYC), summing to 27 min.", "r²SCAN relaxation in a fixed cell, 12 runs (54 atoms, 3×3×3 k-mesh): from 43 s (4 steps) to 2.9 min (9 steps) on 16 vCPUs (AMD EPYC), summing to 22 min.", "Together these used 13 vCPU-hours.", "Its runs, timed or not, include those on the perfect crystal, but not any shared ones behind its elements' energies and its competing phases."]}}